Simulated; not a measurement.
{"formula": "Ba6Bi2AsP", "space_group": "P2_1/c", "property": "Bader charges", "method": {"name": "r²SCAN+rVV10, with Bader's analysis of the density", "program": "our DFT code", "known_error": "In our tests on over 100 crystals, our DFT code's and VASP's mean charges of an element differed by 0.01 e in the median, and by about 0.3 e at most, in perchlorates, where our DFT code's match a calculation with all the electrons."}, "notes": ["A Bader charge is not an oxidation state: in a salt it's usually smaller, and in an alloy it also counts how the atoms share the space.", "Our own script averages the atoms' charges, and gives any maximum of the density on a bond between two like atoms of a non-metal or metalloid to those atoms.", "The values leave out spin–orbit coupling."], "caution": "The crystal's structure or ground state is in some doubt; see the notes after the results.", "structure": {"cell": {"a": 8.282, "b": 8.9, "c": 14.516, "beta": 124.81}, "sites": [["Ba", "4e", 0.1312, 0.1903, 0.4405], ["Ba", "4e", 0.2542, 0.6947, 0.4398], ["Ba", "4e", 0.3713, 0.052, 0.2525], ["Bi", "4e", 0.2246, 0.0753, 0.75], ["As", "2a", 0, 0, 0], ["P", "2d", 0.5, 0, 0.5]], "relaxed_in": "r²SCAN+rVV10", "starting_structure": "a calculated one from the Alexandria database"}, "values": {"mean_charges_e": {"Ba": 1.27, "Bi": -1.88, "As": -1.92, "P": -1.94}, "mean_basin_volumes_Å3": {"Ba": 34.2, "Bi": 70.9, "As": 47.8, "P": 44.2}}, "ground_state": {"method": "r²SCAN+rVV10", "program": "our DFT code", "energy_above_hull_meV_per_atom": 13, "magnetic_order": "none"}, "notes_on_the_results": {"notes": ["The remaining notes are on the crystal's structure and ground state.", "Spin–orbit coupling narrows the gap in r²SCAN+rVV10 little, if at all. In our tests on such compounds of Pb, Bi or Po, that gap was typically 20 to 30% narrower than HSE06's, which may itself be too wide."]}, "run_times": {"this_property": ["Our DFT code, r²SCAN+rVV10 single point with Bader charges (20 atoms, 54 k-points): 29 s on 16 vCPUs (AMD EPYC)."]}}